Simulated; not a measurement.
{"formula": "TiNi3", "space_group": "P6_3/mmc", "property": "Raman spectrum", "method": {"name": "harmonic modes at Γ, from force constants by perturbation theory in r²SCAN", "program": "The DFT code, with our own scripts for the modes and their symmetries", "known_error": "In our tests on 8 metals, half of 23 measured Raman lines were met within 2.1%, but three were 13 to 15% off."}, "notes": ["The lines' areas aren't calculated.", "The k-points can move a metal's low modes far: in our tests a denser mesh raised one by half in one metal, and made a large imaginary one real in another."], "caution": "Some of these results are doubtful; see the notes after them.", "structure": {"cell": {"a": 5.053, "c": 8.237}, "sites": [["Ti", "2a", 0, 0, 0], ["Ti", "2c", "1/3", "2/3", 0.25], ["Ni", "6g", 0.5, 0, 0], ["Ni", "6h", 0.8278, 0.6556, 0.25]], "relaxed_in": "r²SCAN", "starting_structure": "a measured one from the Crystallography Open Database"}, "values": {"lines_allowed_by_symmetry": 5, "strongest_line_cm-1": null, "strongest_line_percent_of_area": null, "strongest_line_efficiency_1e-9_per_cm_per_sr": null, "total_efficiency_1e-9_per_cm_per_sr": null, "lines": [{"frequency_cm-1": 126, "symmetry": "E2g", "kinetic_energy_and_motion": "Ni 81%, Ti 19%"}, {"frequency_cm-1": 194, "symmetry": "E2g", "kinetic_energy_and_motion": "Ni 54%, Ti 46%"}, {"frequency_cm-1": 219, "symmetry": "E1g", "kinetic_energy_and_motion": "Ni 100%"}, {"frequency_cm-1": 273, "symmetry": "E2g", "kinetic_energy_and_motion": "Ni 65%, Ti 35%"}, {"frequency_cm-1": 283, "symmetry": "A1g", "kinetic_energy_and_motion": "Ni 100%"}], "optical_modes_by_where_symmetry_allows_them": {"Raman": "A1g + E1g + 3E2g", "infrared": "4A2u + 6E1u", "neither Raman nor infrared": "A1u + A2g + 2B1g + 2B1u + 4B2u + 5E2u"}}, "ground_state": {"method": "r²SCAN", "program": "dft", "energy_above_hull_meV_per_atom": 0, "magnetic_order": "none"}, "notes_on_the_results": {"notes": ["In r²SCAN the crystal has no gap, so any laser would be in resonance.", "A separate calculation of its harmonic spectrum, by frozen waves, found no imaginary mode at its own wavevectors."]}, "run_times": {"this_property": ["r²SCAN DFPT Γ-point phonons with their ground state (16 atoms, 600 k-points): 69 min on 16 vCPUs (AMD EPYC)."]}}